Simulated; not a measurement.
{"film": "amorphous As₂Se₃", "guest": "Bi", "method": "Plane-wave PAW DFT in our DFT code, at Γ, in fixed periodic cells with one added atom of the guest. Many starts were proposed by a learned potential, and r²SCAN found every structure here, with a cutoff of 330 eV, coarse grids and a held total spin. Energies are single points at those structures, with a free spin and the program's search for lower electronic states, in r²SCAN, r²SCAN+rVV10 and PBEsol at 570 eV, and in HSE06 and DD-PBE0 at 510 eV. (The cutoffs are smooth, and the program's warnings quote their upper ends, 10% higher.) Another method may prefer another site, spin or path than r²SCAN's. DD-PBE0 is PBE0 with 1/ε∞ of exact exchange, here 0.13. A full shell with a wide gap was tested for a magnetic state only in r²SCAN. There is no spin–orbit coupling, and no thermal or zero-point term. A cell's highest filled and lowest empty Kohn–Sham levels are given where they lie at the guest, shifted for its images, which can put them outside the gap.", "cells": "The film is modelled by 6 periodic cells, with no surface, which were chosen from 10 for a low energy and a wide gap. First a learned NEP potential quenched them from the melt at a median rate of about 0.5 K/ps under 0.3 GPa, and the learned PET-MAD-S 1.6 annealed those. r²SCAN, in an earlier build of our DFT code, then aged each by keeping whichever of over 100 local disturbances lowered it, and r²SCAN+rVV10 relaxed it to zero stress. This record uses 2 of them.", "check_against_measurements": "We found no measured energy of solution or charge level to check these against. The charges missed their comparison: cells with Cu, Ag or Au are stablest at −1 at mid-gap, while tracers of all three drift as about +1 in the real glass. In HSE06, +1 lies under 0.1 eV higher (4% of the gap or less). The guest's Bader charge is nearly the same at both, so the glass holds the two further electrons. Ten ions' bonds in silica, two silicate glasses and As₂Se₃ were a mean of 3.7% from those in X-ray absorption, and mostly too long, which missed our mark of 3%. The measured ions have compensating charges nearby, which these lack, and six are in a glass of another composition.", "known_errors": "Cells scatter by a median 0.14 eV, and in 10 trials another seed's first search moved the stablest energy by a mean of 0.15 eV (each about 6% of a typical one), and at worst by 0.65 eV. In cells four times as large, 9 energies at charge +1 moved by a mean of 0.02 eV (about 1%), 16 at +2 by 0.10 eV (2%), and 10 at higher charges by 0.25 eV (5%), and at worst by 0.53 eV. About a tenth of charged sites have a potential that is centred away from the guest, and can be further off. VASP's r²SCAN, at the same structures, differed from 21 energies of solution by a mean of 0.04 eV (1.5%). A search twice as hard found a site over 0.1 eV lower for 16 of 81 charges, and ended that much higher for 3. Real films have rarer and deeper sites, and other defects, than a few small cells do, and their density may differ.", "film_alone": {"atoms_in_a_cell": {"As": 42, "Se": 63}, "density_g_per_cm3": 4.47, "r²SCAN_permittivity_at_Γ_as_a_median_of_three_cells": {"static": 10.57, "optical": 7.47}, "gap_at_Γ_eV": {"r²SCAN": 1.52, "r²SCAN+rVV10": 1.5, "PBEsol": 1.23, "HSE06": 2.0, "DD-PBE0": 2.0}, "flaws_summed_over_these_cells": {"As with 4 bonds": 1, "Se with 3 bonds": 2, "Se with 1 bonds": 1}}, "definitions": "An energy of solution is that of moving one atom from its own crystal (rhombohedral Bi, relaxed in each semilocal method on a dense mesh), or from the vacuum, to the lowest site found in a cell. Any electrons go to or from the middle of that method's gap. A real contact sets another Fermi level, and each eV higher adds the charge × 1 eV, so a negative energy needn't mean that the metal dissolves. A charge is the whole cell's, and needn't be the guest's oxidation state. Its images are corrected by Kumagai and Oba's scheme. Charges from −1 to +5 were tried. A learned potential relaxed over 100 starts in a cell, in its voids and its bonds, and at each charge r²SCAN relaxed the lowest few and some others. The guest replaces no atom, so a slow reaction with the film could end lower. A charge has values only if r²SCAN leaves no loose electron, hole or spin in the film in at least half of the cells, though the film's own bonds may take up or give a pair of electrons. A level under 0 or over the gap lies in a band. Two of the film's atoms count as bonded up to 0.33 Å over their covalent radii's sum, unless both are Si, Ge, B or P and they share two or more N, O or C neighbours. A bond is listed as broken or made only if their distance also changes by over 0.5 Å, and a metal's contacts with metals, Si or Ge aren't listed.", "stablest_charge_at_mid-gap": {"r²SCAN": "+1", "r²SCAN+rVV10": "+1", "PBEsol": "+1", "HSE06": "+1", "DD-PBE0": "+1"}, "its_mean_energy_of_solution_eV": {"from_its_crystal": {"r²SCAN": -0.2, "r²SCAN+rVV10": -0.4, "PBEsol": -0.44}, "from_the_free_atom": {"r²SCAN": -2.49, "r²SCAN+rVV10": -2.94, "PBEsol": -3.34, "HSE06": -2.39, "DD-PBE0": -2.5}}, "references'_moments_μB": {"the_free_atom": 3.0}, "mean_charge_levels_over_the_valence_edge_eV": {"r²SCAN": {"+5/+3": -0.32, "+3/+1": 0.01, "+1/−1": 0.77}, "r²SCAN+rVV10": {"+5/+3": -0.33, "+3/+1": 0.01, "+1/−1": 0.76}, "PBEsol": {"+5/+3": -0.31, "+3/+1": 0.02, "+1/−1": 0.65}, "HSE06": {"+5/+3": -0.04, "+3/+1": 0.31, "+1/−1": 1.04}, "DD-PBE0": {"+5/+3": -0.01, "+3/+1": 0.32, "+1/−1": 1.04}}, "methods_agree_on": {"the_stablest_charge": true, "the_sign_from_its_crystal": true, "the_sign_from_the_free_atom": true}, "by_charge": {"−1": {"mean_from_its_crystal_eV": {"r²SCAN": -0.19, "r²SCAN+rVV10": -0.39, "PBEsol": -0.37}, "mean_from_the_free_atom_eV": {"r²SCAN": -2.47, "r²SCAN+rVV10": -2.93, "PBEsol": -3.27, "HSE06": -2.3, "DD-PBE0": -2.41}, "r²SCAN_lowest_sites": {"cell 1": {"from_its_crystal_eV": 0.13, "charge_correction_in_that_eV": 0.09, "film's_bonds_changed": {"broken": {"As–Se": 1, "Se–Se": 1}, "made": {"As–Se": 1}}, "neighbours_Å": "Se 2.67, Se 2.73, As 2.81, Se 3.25", "guest's_Bader_charge_e": 0.76, "cell's_moment_μB": 0, "atoms_within_3.6_Å_of_the_guest_xyz": "Se 2.26 -1.15 0.83; Se -0.54 0.03 2.67; As 0.93 -2.61 -0.49; Se 1.13 0.03 -3.04; Se -2.50 2.07 -0.85"}, "cell 2": {"from_its_crystal_eV": -0.5, "charge_correction_in_that_eV": 0.08, "film's_bonds_changed": {"broken": {"As–Se": 4}, "made": {"As–As": 1, "As–Se": 1}}, "neighbours_Å": "Se 2.67, As 2.83, Se 2.91, Se 3.04", "guest's_Bader_charge_e": 0.95, "cell's_moment_μB": 0, "atoms_within_3.6_Å_of_the_guest_xyz": "Se -0.80 2.34 -1.02; As 2.07 -0.43 -1.88; Se 2.09 1.21 1.62; Se -1.71 -1.58 -1.96; Se -3.20 -0.08 1.36"}}}, "+1": {"mean_from_its_crystal_eV": {"r²SCAN": -0.2, "r²SCAN+rVV10": -0.4, "PBEsol": -0.44}, "mean_from_the_free_atom_eV": {"r²SCAN": -2.49, "r²SCAN+rVV10": -2.94, "PBEsol": -3.34, "HSE06": -2.39, "DD-PBE0": -2.5}, "r²SCAN_lowest_sites": {"cell 1": {"from_its_crystal_eV": -0.01, "charge_correction_in_that_eV": 0.14, "film's_bonds_changed": {"broken": {"Se–Se": 1}}, "neighbours_Å": "Se 2.67, Se 2.67, Se 3.04, Se 3.26", "guest's_Bader_charge_e": 1.06, "cell's_moment_μB": 0, "atoms_within_3.6_Å_of_the_guest_xyz": "Se 2.66 -0.10 0.24; Se -0.20 2.38 1.20; Se 0.77 1.18 -2.70; Se 0.15 -2.81 1.66; Se 0.92 -2.30 -2.20; Se -2.66 -0.23 2.02"}, "cell 2": {"from_its_crystal_eV": -0.4, "charge_correction_in_that_eV": 0.11, "film's_bonds_changed": {"broken": {"As–Se": 2, "Se–Se": 1}, "made": {"As–Se": 2}}, "neighbours_Å": "Se 2.70, Se 2.71, Se 2.77, Se 3.28", "guest's_Bader_charge_e": 1.02, "cell's_moment_μB": 0, "atoms_within_3.6_Å_of_the_guest_xyz": "Se 1.37 1.94 1.27; Se -0.66 1.73 -1.98; Se -2.07 0.49 1.76; Se 3.03 -0.67 -1.07; Se 2.03 -1.61 2.38"}}}, "+3": {"mean_from_its_crystal_eV": {"r²SCAN": 1.3, "r²SCAN+rVV10": 1.09, "PBEsol": 0.75}, "mean_from_the_free_atom_eV": {"r²SCAN": -0.98, "r²SCAN+rVV10": -1.45, "PBEsol": -2.16, "HSE06": -1.01, "DD-PBE0": -1.14}, "r²SCAN_lowest_sites": {"cell 1": {"from_its_crystal_eV": 1.55, "charge_correction_in_that_eV": 0.85, "film's_bonds_changed": {"broken": {"Se–Se": 1}, "made": {"As–Se": 1, "Se–Se": 1}}, "neighbours_Å": "Se 2.66, Se 2.67, Se 3.06, Se 3.17", "guest's_Bader_charge_e": 1.06, "cell's_moment_μB": 0, "atoms_within_3.6_Å_of_the_guest_xyz": "Se -0.38 0.35 -2.61; Se -1.74 1.90 0.69; Se -2.50 -1.75 0.25; Se 2.38 2.03 -0.48; Se 0.90 -0.23 3.36"}, "cell 2": {"from_its_crystal_eV": 1.05, "charge_correction_in_that_eV": 0.89, "film's_bonds_changed": {"broken": {"As–Se": 2}, "made": {"As–Se": 1}}, "neighbours_Å": "Se 2.68, Se 2.74, Se 2.84", "guest's_Bader_charge_e": 1.07, "cell's_moment_μB": 0, "atoms_within_3.6_Å_of_the_guest_xyz": "Se -1.34 -2.27 -0.48; Se -1.55 1.61 -1.59; Se -1.82 0.92 1.98; Se 2.66 0.10 -1.92; Se 1.51 -1.98 2.23"}}}, "+5": {"mean_from_its_crystal_eV": {"r²SCAN": 3.46, "r²SCAN+rVV10": 3.25, "PBEsol": 2.6}, "mean_from_the_free_atom_eV": {"r²SCAN": 1.18, "r²SCAN+rVV10": 0.7, "PBEsol": -0.3, "HSE06": 1.07, "DD-PBE0": 0.89}, "r²SCAN_lowest_sites": {"cell 1": {"from_its_crystal_eV": 3.73, "charge_correction_in_that_eV": 2.17, "film's_bonds_changed": {"broken": {"As–Se": 3}, "made": {"As–Se": 2, "Se–Se": 1}}, "neighbours_Å": "Se 2.67, Se 2.94, Se 2.94, Se 2.97, Se 3.02", "guest's_Bader_charge_e": 1.12, "cell's_moment_μB": 0, "atoms_within_3.6_Å_of_the_guest_xyz": "Se 2.56 -0.76 0.10; Se 0.52 -0.17 -2.89; Se 0.47 2.28 1.80; Se -0.01 -1.00 2.80; Se -0.28 -3.01 -0.02; As -1.80 -1.04 -2.67; Se -3.11 1.19 1.30"}, "cell 2": {"from_its_crystal_eV": 3.2, "charge_correction_in_that_eV": 2.18, "film's_bonds_changed": {"broken": {"As–Se": 3}, "made": {"As–Se": 6}}, "neighbours_Å": "Se 2.73, Se 2.74, Se 2.83, Se 3.21", "guest's_Bader_charge_e": 1.11, "cell's_moment_μB": 0, "atoms_within_3.6_Å_of_the_guest_xyz": "Se -2.70 -0.20 0.36; Se 0.18 1.97 -1.90; Se -0.53 2.29 1.58; Se -0.25 -1.24 -2.95; Se 3.01 1.26 0.73; As 1.62 0.36 -2.97"}}}}, "charges_with_no_value": {"0": "In r²SCAN much of the spin lies in the film, away from the guest, in most or all of the cells.", "+2": "In r²SCAN a hole lies in the film, or in a new bond between its anions, in most or all of the cells.", "+4": "In r²SCAN a hole lies in the film, or in a new bond between its anions, in most or all of the cells."}, "doubts": ["Some of these results are doubtful; see the notes after them."], "notes_on_the_results": {"doubts": ["At charge −1 in cell 1, the guest binds to or undoes a flaw of the cell's own (As with 4 bonds, Se with 3 bonds), which may hold some of the charge, and may be rarer in a real film.", "At charge +1 in cell 2, the guest binds to or undoes a flaw of the cell's own (Se with 1 bonds), which may hold some of the charge, and may be rarer in a real film.", "At charge +3 in cell 1, the guest binds to or undoes a flaw of the cell's own (As with 4 bonds), which may hold some of the charge, and may be rarer in a real film.", "At charge +3 in cell 2, the guest binds to or undoes a flaw of the cell's own (Se with 1 bonds, Se with 3 bonds), which may hold some of the charge, and may be rarer in a real film.", "At charge +5 in cell 1, the guest binds to or undoes a flaw of the cell's own (Se with 3 bonds), which may hold some of the charge, and may be rarer in a real film.", "At charge +5 in cell 2, the guest binds to or undoes a flaw of the cell's own (Se with 1 bonds), which may hold some of the charge, and may be rarer in a real film."]}, "run_times": ["the guest's starting places, by geometry alone, 2 runs: 9 to 18 s each on 4 vCPUs (AMD EPYC 9755).", "relaxations with a learned potential, and not DFT, 28 runs (106 atoms): 2 to 18 s each on one shared H100.", "relaxations at each charge, in r²SCAN at the searches' cutoff, in our DFT code, 2 runs (106 atoms): 167 to 203 s each on one H100.", "single points in r²SCAN, then r²SCAN+rVV10, then PBEsol, with the search for lower states, in our DFT code, 10 runs (105 to 106 atoms): 141 to 743 s each on 8 vCPUs (AMD EPYC, AMD EPYC 9755).", "single points in HSE06, then DD-PBE0, with the search for lower states, in our DFT code, 2 runs (105 atoms): 23 to 62 s each on one H200.", "single points in HSE06, then DD-PBE0, with the search for lower states, in our DFT code, 8 runs (106 atoms): 47 to 66 s each on one H100.", "relaxations of the film with the guest taken out, in r²SCAN at the searches' cutoff, in our DFT code, 2 runs (105 atoms): 951 to 1,053 s each on 4 vCPUs (AMD EPYC 9755).", "single points in r²SCAN, with the search for lower states, in our DFT code, 2 runs (105 atoms): 466 to 731 s each on 8 vCPUs (AMD EPYC 9755).", "the free atom in r²SCAN, in our DFT code (1 atoms): 50 s on 8 vCPUs (AMD EPYC).", "the free atom in r²SCAN+rVV10, in our DFT code (1 atoms): 84 s on 8 vCPUs (AMD EPYC).", "the free atom in PBEsol, in our DFT code (1 atoms): 26 s on 8 vCPUs (AMD EPYC).", "the free atom in HSE06, in our DFT code (1 atoms): 40 s on 8 vCPUs (AMD EPYC).", "the free atom in DD-PBE0, in our DFT code (1 atoms): 42 s on 8 vCPUs (AMD EPYC 9755).", "the guest's own crystal, relaxed in r²SCAN, in our DFT code (2 atoms): 26 s on 8 vCPUs (AMD EPYC).", "the guest's own crystal, relaxed in r²SCAN+rVV10, in our DFT code (2 atoms): 35 s on 8 vCPUs (AMD EPYC).", "the guest's own crystal, relaxed in PBEsol, in our DFT code (2 atoms): 16 s on 8 vCPUs (AMD EPYC)."]}